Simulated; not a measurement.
{"kind": "a ferroelectric domain wall's energy and its barrier to moving", "material": "GaN", "phase": "wurtzite (P6₃mc), whose non-polar parent has flat hexagonal layers. That phase is assumed, and needn't be the stable one, nor switch in practice", "condition": "a bulk crystal strained across its polar axis, by +4% in both directions, with c relaxed, as in a film", "wall": "180° wall on (31-40), an IDB* with a kink every 3½ cells, whose step moves those kinks", "method": "Plane-wave PAW DFT at 0 K, with no applied field and no zero-point energy, in our DFT code, whose builds are named with the runs below. The main method is r²SCAN+rVV10, on whose forces the structures were relaxed. The periodic cell has 140 sites and two walls, and is 28 Å long. Its first two vectors are the single domain's, and its third was free, under that domain's own stress, so that the energies are enthalpies. The two domains were joined at a plane and relaxed, from 3 starts. The learned potential PET-MAD then relaxed 15 shaken or shifted copies of one wall, and found no other low form that passed our tests. The step is a climbing elastic band of 7 images, on which one wall moves by 0.79 Å to its next like place, everywhere at once. PET-MAD relaxed 4 starting paths, and DFT 2 of them, with steps that the potential proposed. All that was done again in r²SCAN and PBEsol, each from its own relaxed crystal. The values in LDA and HSE06 are single points on the main method's structures, stretched to each one's own lattice, which tend to agree better than separate relaxations would. Our DFT code's energies are on a 4×2×1 k-mesh through Γ, where the relaxations had it shifted, at a cutoff of 540 eV (510 in HSE06). Its search for lower electronic states was on for each of those points, which were closed shells, without spin. A real wall moves far more easily, by small nuclei and with the help of heat.", "numerical_checks": "In a few early wurtzites and PbTiO₃, VASP's wall energies and barriers on the same structures lay within 3% of these. In 19 walls a search three times as wide changed no energy by over 0.1%, and lowered no barrier by over 3.4 mJ/m² (7%). In short cells of 17 wurtzites and PbTiO₃ the RPA's wall energies lay 3 to 14% over r²SCAN's, and its barriers within 9%. In AgI, CuI and CuBr its energies were 25 to 290% higher, and its barriers up to 41%. In nine fluorites its energies lay within 3%, but for the Pbca wall's, which were about 10 mJ/m² (35 to 71%) lower, and its barriers were up to 54% higher. In longer cells GaN's values moved by under 1%, and the energy and barrier of PbTiO₃'s 90° wall by 1.5 and 11%.", "series": ["The 180° wall on (31-40), an IDB* with a kink every 3½ cells, whose step moves those kinks, in bulk GaN that is strained across its polar axis, changing the biaxial strain"], "lab_check": "No measured barrier or binding energy was found, nor any directly measured wall energy, so those are unchecked. The main method met five of six marks on walls' structure and gap, which were set beforehand. At GaN's (10-10) wall one domain's Ga layers lie 7.5 pm along c from the other's N layers, against a measured 8 ± 1 (7% less), and the wall expands by 4.7 pm, against 0 ± 4, which is the miss (1.7% of the planes' spacing; Labat et al., doi:10.1021/acsnano.5b03857). That plane is lower than (11-20), as is seen. The gap there is unchanged within 0.4%, where luminescence suggests a fall of 0.55% (arXiv:1607.04036). That met its mark only barely, so small changes of a gap shouldn't be trusted. In GaN with 31% Sc, the steps between facing columns are 2% larger for the metals, and 15% smaller for N, than those imaged in a film that its authors modelled at that share (arXiv:2312.08645).", "wall_energy_mJ_per_m2": {"r²SCAN+rVV10": 296.7, "r²SCAN": 280.4, "PBEsol": 275.2, "LDA": 299.7, "HSE06": 271.7}, "barrier_to_one_step_mJ_per_m2": {"r²SCAN+rVV10": 115.4, "r²SCAN": 116.3, "PBEsol": 110.2, "LDA": 116.4, "HSE06": 116.6}, "agreement": "The methods agree on the sign of the wall's energy, and span 9% of the largest value. The methods agree on the sign of the barrier, and span 5% of the largest value.", "frame": "The wall lies in the xy plane, with the domain A above it and B below, and a step moves it upwards, so that B grows. From the non-polar parent, A's cations are shifted against its anions towards +x, and B's towards −x, and at a 90° wall both towards +z as well. A row is a line of atoms along x.", "in_r²SCAN+rVV10": {"single_domain": {"lattice_Å": {"a": 3.304, "c": 5.074}, "tensile_stress_GPa": {"a": 15.5, "c": 0.0}, "change_of_polarisation_as_the_wall_passes_by_Berry_phases_µC_per_cm2": 240.5}, "expansion_across_the_wall_pm": 6, "offset_of_A's_cation_lattice_from_B's_along_x_and_y_pm": [66, 0], "rows_across_the_wall": {"columns": "element, height above the wall (Å), shift along x (Å) from the middle of its three anions in the basal plane and the two along c", "rows": ["Ga -6.5 -0.579", "Ga -6.2 -0.579", "Ga -5.7 -0.579", "Ga -5.4 -0.578", "Ga -4.9 -0.581", "Ga -4.6 -0.578", "Ga -4.1 -0.583", "Ga -3.8 -0.580", "Ga -3.3 -0.582", "Ga -3.0 -0.578", "Ga -2.5 -0.580", "Ga -2.2 -0.575", "Ga -1.7 -0.461", "Ga -1.5 -0.577", "Ga -0.9 -0.461", "Ga -0.7 -0.458", "Ga -0.1 -0.459", "Ga 0.1 0.459", "Ga 0.7 0.458", "Ga 0.9 0.461", "Ga 1.5 0.577", "Ga 1.7 0.461", "Ga 2.2 0.575", "Ga 2.5 0.580", "Ga 3.0 0.578", "Ga 3.3 0.582", "Ga 3.8 0.580", "Ga 4.1 0.583", "Ga 4.6 0.578", "Ga 4.9 0.581", "Ga 5.4 0.578", "Ga 5.7 0.579", "Ga 6.2 0.579", "Ga 6.5 0.579", "Ga 7.0 0.579"]}, "bonds_and_charges": {"about": "An ion's neighbours are the counter-ions within 1.27 times the mean of its three shortest bonds.", "in_a_domain": {"Ga": {"ions_by_number_of_neighbours": {"4": 2}, "shortest_mean_longest_bond_Å": [1.958, 1.985, 1.994], "least_and_most_Bader_charge": [1.65, 1.65]}, "N": {"least_and_most_Bader_charge": [-1.65, -1.65]}}, "within_2.9_Å_of_the_wall": {"Ga": {"ions_by_number_of_neighbours": {"4": 14}, "shortest_mean_longest_bond_Å": [1.953, 1.982, 2.009], "least_and_most_Bader_charge": [1.65, 1.66]}, "N": {"least_and_most_Bader_charge": [-1.66, -1.65]}}, "the_same_at_the_top_of_the_step": {"Ga": {"ions_by_number_of_neighbours": {"4": 15}, "shortest_mean_longest_bond_Å": [1.944, 1.987, 2.421], "least_and_most_Bader_charge": [1.63, 1.66]}, "N": {"least_and_most_Bader_charge": [-1.68, -1.65]}}}, "step": {"wall's_area_in_the_cell_Å2": 60.4, "images'_energies_meV": [0, 220, 435, 377, 376, 436, 289, 77, 0], "share_of_the_step's_dipole_by_formal_charges": [0.0, 0.15, 0.33, 0.45, 0.55, 0.67, 0.82, 0.93, 1.0], "furthest_move": "Ga, by 0.63 Å", "order": "The cell's 2 moving rows go one after another.", "field_that_would_tilt_every_image_below_the_start_to_first_order_MV_per_cm": 21.0}}, "in_r²SCAN": {"lattice_Å": {"a": 3.311, "c": 5.087}, "tensile_stress_GPa": {"a": 15.3, "c": 0.0}, "change_of_polarisation_as_the_wall_passes_by_Berry_phases_µC_per_cm2": 240.2}, "in_PBEsol": {"lattice_Å": {"a": 3.31, "c": 5.086}, "tensile_stress_GPa": {"a": 14.5, "c": 0.0}, "change_of_polarisation_as_the_wall_passes_by_Berry_phases_µC_per_cm2": 240.2}, "band_edges": {"about": "On the k-mesh, with the potentials lined up in the middles of the domains.", "r²SCAN+rVV10": {"gap_of_a_single_domain_eV": 1.835, "gap_of_the_cell_with_walls_eV": 1.806, "shifts_of_its_valence_and_conduction_edges_eV": [0.03, 0.0]}, "HSE06": {"gap_of_a_single_domain_eV": 2.652, "gap_of_the_cell_with_walls_eV": 2.624, "shifts_of_its_valence_and_conduction_edges_eV": [0.03, 0.0]}}, "structure_in_r²SCAN+rVV10": {"about": "The atoms within 5.5 Å of the plane where the domains were joined, in Å.", "cell": [[5.074, 0.0, 0.0], [0.0, 11.913, 0.0], [0.0, 6.878, 27.889]], "atoms": ["Ga -0.409 0.358 -5.447", "N 2.706 0.359 -5.450", "Ga 2.125 2.192 -4.925", "N 0.169 2.193 -4.921", "Ga -0.409 9.064 -4.654", "N 2.707 9.063 -4.657", "Ga 2.124 -1.019 -4.135", "N 0.169 -1.017 -4.127", "Ga -0.411 5.859 -3.864", "N 2.706 5.855 -3.864", "Ga 2.125 7.686 -3.339", "N 0.169 7.689 -3.332", "Ga -0.410 2.647 -3.063", "N 2.709 2.653 -3.071", "Ga 2.125 4.481 -2.536", "N 0.171 4.480 -2.542", "Ga -0.408 -0.556 -2.265", "N 2.712 -0.561 -2.280", "Ga 2.145 1.266 -1.780", "N 0.157 1.269 -1.766", "Ga -0.410 8.156 -1.472", "N 2.712 8.149 -1.485", "Ga 2.146 9.972 -0.981", "N 0.158 9.978 -0.969", "Ga -0.391 4.977 -0.707", "N 2.697 4.957 -0.704", "Ga 2.146 6.764 -0.184", "N 0.161 6.781 -0.172", "Ga 0.233 1.744 0.185", "N 2.219 1.728 0.173", "Ga 2.770 3.531 0.707", "N -0.318 3.551 0.705", "Ga 0.233 10.449 0.982", "N 2.221 10.444 0.969", "Ga 2.789 0.352 1.473", "N -0.332 0.360 1.486", "Ga 0.234 7.243 1.781", "N 2.222 7.240 1.767", "Ga 2.787 9.065 2.266", "N -0.333 9.070 2.281", "Ga 0.254 4.028 2.536", "N 2.208 4.029 2.542", "Ga 2.789 5.862 3.063", "N -0.330 5.856 3.072", "Ga 0.254 0.822 3.340", "N 2.211 0.820 3.333", "Ga 2.790 2.650 3.865", "N -0.327 2.654 3.865", "Ga 0.255 9.528 4.136", "N 2.210 9.526 4.128", "Ga 2.788 11.358 4.656", "N -0.328 11.359 4.658", "Ga 0.254 6.316 4.926", "N 2.210 6.316 4.921", "Ga 2.788 8.150 5.449", "N -0.327 8.150 5.451"]}, "run_times": ["r²SCAN+rVV10 relaxation of the unit cell in our DFT code, with starts or steps proposed by the learned potential PET-MAD, and its Berry phases, 2 runs (4 atoms): 25 to 30 s each on 8 vCPUs (AMD EPYC).", "r²SCAN+rVV10 relaxations and elastic bands of a clean wall in our DFT code, with starts or steps proposed by the learned potential PET-MAD (140 atoms): 2,673 s on 8 vCPUs (AMD EPYC).", "r²SCAN+rVV10 single points in our DFT code, with a search for lower electronic states (140 atoms): 285 s on 8 vCPUs (AMD EPYC).", "LDA relaxation of the unit cell in our DFT code, with starts or steps proposed by the learned potential PET-MAD, and its Berry phases, 2 runs (4 atoms): 28 to 38 s each on 8 vCPUs (AMD EPYC).", "LDA single points in our DFT code, with a search for lower electronic states (140 atoms): 142 s on 8 vCPUs (AMD EPYC).", "HSE06 relaxation of the unit cell in our DFT code, with starts or steps proposed by the learned potential PET-MAD, 2 runs (4 atoms): 28 to 33 s each on 8 vCPUs (AMD EPYC).", "HSE06 single points in our DFT code, with a search for lower electronic states (140 atoms): 74 s on one H100.", "r²SCAN relaxation of the unit cell in our DFT code, with starts or steps proposed by the learned potential PET-MAD, and its Berry phases, 2 runs (4 atoms): 25 to 35 s each on 8 vCPUs (AMD EPYC).", "r²SCAN relaxations and elastic bands of a clean wall in our DFT code, with starts or steps proposed by the learned potential PET-MAD (140 atoms): 2,633 s on 8 vCPUs (AMD EPYC).", "r²SCAN single points in our DFT code, with a search for lower electronic states (140 atoms): 179 s on 8 vCPUs (AMD EPYC).", "PBEsol relaxation of the unit cell in our DFT code, with starts or steps proposed by the learned potential PET-MAD, and its Berry phases, 2 runs (4 atoms): 22 to 30 s each on 8 vCPUs (AMD EPYC).", "PBEsol relaxations and elastic bands of a clean wall in our DFT code, with starts or steps proposed by the learned potential PET-MAD (140 atoms): 2,533 s on 8 vCPUs (AMD EPYC).", "PBEsol single points in our DFT code, with a search for lower electronic states (140 atoms): 145 s on 8 vCPUs (AMD EPYC)."]}